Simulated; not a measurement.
{"guest": "O", "face": "RuAl(100)", "about": "O on the face and between the atoms under it. That bears on whether it gathers at the face of a growing film of RuAl, or is buried in it. The face was cut from the crystal with a = 2.99 Å, with Al outermost.", "coverage": "1 O atom in the cell, or 1.4 on each nm²", "method": "Plane-wave PAW DFT in VASP 6.6.1, with its usual datasets at 450 eV. rev-vdW-DF2 made the structures, from the proposals of the learned potential PET-MAD. RPBE, BEEF-vdW and r²SCAN+rVV10 are single points on those, with all lengths scaled to each one's own lattice. The face is an ideal one, in a small cell with no other defect, and energies are electronic unless they say otherwise. The slab is Al40Ru32, 11.8 Å thick with its lowest 24 atoms held, in a cell of 0.72 nm² by 25.5 Å. Its k-mesh is 3×3 for structures and 4×4 shifted for energies, which are extrapolated from a Gaussian smearing of 0.2 eV, and have a dipole correction. The slab's runs have no spin, and each state was tested for a magnet from one start in rev-vdW-DF2. Against rev-vdW-DF2's, lengths are +1.0% in RPBE, +0.6% in BEEF-vdW, -0.4% in r²SCAN+rVV10. A depth is measured from the surface that a ball of radius 4 Å traces as it rolls over the film's nuclei. An atom is on the face where that is negative, shallow down to 2.15 Å, and deep from there to 4.3 Å.", "search": "PET-MAD relaxed 65 starts of the atom, on the face and under it, and found 5 minima that leave the other atoms on their sites. DFT relaxed the lowest few of each zone, and also started in up to three shallow holes where PET-MAD has no minimum. A zone's state is the lowest that ended there. Any structure in which whole planes of the film had slid was set aside, even if lower, since these values are for the unfaulted film. PET-MAD then tried 3 bands between near minima, and 48 pushes of the atom. A top is the highest saddle that DFT converged on the lowest route that was found between two states, and was followed down on both sides. A route may begin at any site on the face whose depth is less than −0.8 Å, since moves along the face are taken to be easier. A lower state or route may exist, and a hop this near the face needn't have the bulk's barrier. Last, as a test, each buried state with a film atom over 0.6 Å off its clean site was shaken at random, by about 0.08 Å an atom, and relaxed again. One such shake can miss an unstable state.", "known_errors": ["Our check against measurements, mostly quoted ones, had only lone atoms in pure metals, with no halogen and only two on a lattice site. It added the interstitials' zero-point energies. For the deepest H's energy against the enthalpy of solution in the bulk, in 14 cases (H), rev-vdW-DF2 was off by a mean 0.11 eV (24% of their mean size), and by 21% in the changes between them, which met our mark. The first figure is 42% in RPBE, 52% in BEEF-vdW and 23% in r²SCAN+rVV10. For the face's state against the deepest, beside the enthalpy of segregation, in 15 cases (C, S, Si and H), rev-vdW-DF2 was off by a mean 0.29 eV (23% of their mean size), and by 56% in the changes between them, which missed our mark. The first figure is 25% in RPBE, 25% in BEEF-vdW and 30% in r²SCAN+rVV10. Those on a lattice site were off by 0.70 eV (50%) and 0.75 eV (79%), against measurements that we had marked beforehand as weak.", "For the barriers against measured ones, most of which are of diffusion in the bulk and were set beside the inner hop's, in 15 cases (C, H, N and O), rev-vdW-DF2 was off by a mean 0.24 eV (18% of their mean size), and by 34% in the changes between them, which missed our mark. The first figure is 17% in RPBE, 19% in BEEF-vdW and 19% in r²SCAN+rVV10.", "In random samples, the differences between a case's states and tops moved by a mean 0.01 eV (1% of their mean size) and at most 0.10 eV, in 174 cases, with two more k-points each way in rev-vdW-DF2. Lone atoms' formation energies then moved by a mean 0.01 eV (1% of their mean size) and at most 0.14 eV, in 171 cases. The Bader charges' grid wasn't tested.", "Our DFT code, a second code with its own datasets, differed on the energies between states and tops by a mean 0.02 eV (1% of their mean size) and at most 0.14 eV, in 122 cases, and in r²SCAN+rVV10 by a mean 0.02 eV (1% of their mean size) and at most 0.15 eV, in 122 cases. It didn't repeat the formation energies.", "On lattice sites, a larger slab moved those differences in rev-vdW-DF2 by a mean 0.11 eV (13% of their mean size) and at most 0.53 eV, in 18 cases, and the formation energies by a mean 0.09 eV (5% of their mean size) and at most 0.59 eV, in 20 cases.", "Between the atoms, a larger slab moved those differences in rev-vdW-DF2 by a mean 0.08 eV (4% of their mean size) and at most 0.37 eV, in 9 cases, and the formation energies by a mean 0.05 eV (4% of their mean size) and at most 0.20 eV, in 9 cases.", "With three times the starts, on the same potential, 1 of 119 states and 1 of 15 tops were new or over 0.05 eV lower."], "states": {"on the face": {"formation_energy_eV": {"from": "H2O less H2, in the gas", "rev-vdW-DF2": -1.24, "RPBE": -0.88, "BEEF-vdW": -1.23, "r²SCAN+rVV10": -1.15, "range": "0.36 eV, 32% of their mean size", "signs": "agree"}, "in_rev-vdW-DF2": {"depth_Å": -1.4, "height_over_the_clean_face's_outermost_atoms_Å": 1.34, "nearest_neighbours_Å": {"Al": [1.79, 1.79]}, "bader_charge_e": -1.56, "largest_move_of_a_film_atom_Å": 0.23, "strain_energy_of_the_film_without_its_guests_on_the_structures_mesh_eV": 0.45, "wavenumbers_cm-1": "55 500 514", "it_and_its_neighbours_Å": "O 0.00 0.00 1.34; Al 0.96 -0.96 0.18; Al -0.96 0.96 0.18"}}, "shallow": {"formation_energy_eV": {"from": "H2O less H2, in the gas", "rev-vdW-DF2": 2.39, "RPBE": 3.04, "BEEF-vdW": 2.69, "r²SCAN+rVV10": 2.63, "range": "0.65 eV, 24% of their mean size", "signs": "agree"}, "energy_over_that_on_the_face_eV": {"rev-vdW-DF2": 3.62, "RPBE": 3.91, "BEEF-vdW": 3.92, "r²SCAN+rVV10": 3.78, "range": "0.30 eV, 8% of their mean size", "signs": "agree"}, "in_rev-vdW-DF2": {"depth_Å": 1.63, "height_over_the_clean_face's_outermost_atoms_Å": -1.31, "nearest_neighbours_Å": {"Al": [1.82, 1.92], "Ru": [2.13, 2.13, 2.13, 2.13]}, "bader_charge_e": -1.38, "largest_move_of_a_film_atom_Å": 0.61, "strain_energy_of_the_film_without_its_guests_on_the_structures_mesh_eV": 1.58, "wavenumbers_cm-1": "411 414 525", "it_and_its_neighbours_Å": "O 0.00 0.00 -1.31; Al 0.00 0.00 -3.13; Al 0.00 0.00 0.61; Ru 2.13 0.00 -1.19; Ru 0.00 2.13 -1.19; Ru -2.13 0.00 -1.18; Ru 0.00 -2.13 -1.19"}}, "deep": {"formation_energy_eV": {"from": "H2O less H2, in the gas", "rev-vdW-DF2": 1.49, "RPBE": 2.11, "BEEF-vdW": 1.75, "r²SCAN+rVV10": 1.46, "range": "0.65 eV, 38% of their mean size", "signs": "agree"}, "energy_over_that_on_the_face_eV": {"rev-vdW-DF2": 2.73, "RPBE": 2.98, "BEEF-vdW": 2.98, "r²SCAN+rVV10": 2.61, "range": "0.37 eV, 13% of their mean size", "signs": "agree"}, "in_rev-vdW-DF2": {"depth_Å": 2.4, "height_over_the_clean_face's_outermost_atoms_Å": -2.75, "nearest_neighbours_Å": {"Al": [1.82, 1.82], "Ru": [2.18, 2.18, 2.22, 2.22]}, "bader_charge_e": -1.4, "largest_move_of_a_film_atom_Å": 0.32, "strain_energy_of_the_film_without_its_guests_on_the_structures_mesh_eV": 1.11, "wavenumbers_cm-1": "350 357 625", "it_and_its_neighbours_Å": "O 0.00 0.00 -2.75; Al -1.28 -1.28 -2.80; Al 1.28 1.28 -2.80; Ru -1.07 1.07 -4.31; Ru 1.07 -1.07 -4.31; Ru 1.07 -1.07 -1.13; Ru -1.07 1.07 -1.13"}}}, "barriers": {"rates": "By transition-state theory for one atom, at kT/h over the highest in free energy of the top and the two states, with no tunnelling or count of equivalent paths. Only that atom vibrates, harmonically and as in rev-vdW-DF2, with modes under 50 cm⁻¹ raised to that. At a top it has the two modes across its own motion.", "°C": [200, 300, 400], "from the face to the shallow state": {"route": "PET-MAD's route has 1 saddle.", "inward": {"barrier_eV": {"rev-vdW-DF2": 3.94, "RPBE": 4.21, "BEEF-vdW": 4.17, "r²SCAN+rVV10": 4.26, "range": "0.32 eV, 8% of their mean size"}, "rev-vdW-DF2_zero_point_change_to_the_top_eV": -0.01, "rev-vdW-DF2_prefactor_at_300_°C_per_s": "1.9e+12", "log10_rate_constant_per_s": {"rev-vdW-DF2": [-29.7, -22.3, -17.2], "RPBE": [-32.5, -24.7, -19.2], "BEEF-vdW": [-32.0, -24.3, -18.8], "r²SCAN+rVV10": [-33.0, -25.1, -19.5], "range": [3.3, 2.8, 2.3]}}, "outward": {"barrier_eV": {"rev-vdW-DF2": 0.32, "RPBE": 0.3, "BEEF-vdW": 0.25, "r²SCAN+rVV10": 0.48, "range": "0.23 eV, 68% of their mean size"}, "rev-vdW-DF2_zero_point_change_to_the_top_eV": -0.03, "rev-vdW-DF2_prefactor_at_300_°C_per_s": "8.6e+12", "log10_rate_constant_per_s": {"rev-vdW-DF2": [9.8, 10.3, 10.8], "RPBE": [10.0, 10.6, 10.9], "BEEF-vdW": [10.5, 11.0, 11.3], "r²SCAN+rVV10": [8.0, 8.9, 9.5], "range": [2.5, 2.1, 1.8]}}, "top_in_rev-vdW-DF2": {"depth_Å": 0.41, "height_over_the_clean_face's_outermost_atoms_Å": -0.27, "nearest_neighbours_Å": {"Al": [1.8], "Ru": [2.03, 2.19, 2.19]}, "bader_charge_e": -1.22, "largest_move_of_a_film_atom_Å": 1.44, "strain_energy_of_the_film_without_its_guests_on_the_structures_mesh_eV": 2.53, "wavenumbers_cm-1": "309 607", "it_and_its_neighbours_Å": "O 0.00 0.00 -0.27; Al 0.00 1.09 1.16; Ru 0.00 -1.82 -1.17; Ru -1.99 0.24 -1.14; Ru 1.99 0.24 -1.14"}, "minima_on_its_two_sides_in_rev-vdW-DF2": {"outer": {"is": "on the face", "depth_Å": -1.4, "eV_against_the_top_on_the_structures_mesh": -3.88}, "inner": {"is": "shallow", "depth_Å": 1.63, "eV_against_the_top_on_the_structures_mesh": -0.28}}}, "from the shallow state to the deep state": {"route": "PET-MAD's route has 1 saddle.", "inward": {"barrier_eV": {"rev-vdW-DF2": 0.98, "RPBE": 0.9, "BEEF-vdW": 0.95, "r²SCAN+rVV10": 1.23, "range": "0.33 eV, 33% of their mean size"}, "rev-vdW-DF2_zero_point_change_to_the_top_eV": 0.0, "rev-vdW-DF2_prefactor_at_300_°C_per_s": "5.7e+12", "log10_rate_constant_per_s": {"rev-vdW-DF2": [2.3, 4.2, 5.5], "RPBE": [3.2, 4.9, 6.1], "BEEF-vdW": [2.7, 4.4, 5.7], "r²SCAN+rVV10": [-0.3, 2.0, 3.6], "range": [3.5, 2.9, 2.5]}}, "outward": {"barrier_eV": {"rev-vdW-DF2": 1.87, "RPBE": 1.83, "BEEF-vdW": 1.89, "r²SCAN+rVV10": 2.39, "range": "0.56 eV, 28% of their mean size"}, "rev-vdW-DF2_zero_point_change_to_the_top_eV": 0.0, "rev-vdW-DF2_prefactor_at_300_°C_per_s": "5.1e+12", "log10_rate_constant_per_s": {"rev-vdW-DF2": [-7.2, -3.7, -1.3], "RPBE": [-6.7, -3.3, -0.9], "BEEF-vdW": [-7.4, -3.9, -1.4], "r²SCAN+rVV10": [-12.7, -8.3, -5.2], "range": [6.0, 5.0, 4.3]}}, "top_in_rev-vdW-DF2": {"depth_Å": 1.39, "height_over_the_clean_face's_outermost_atoms_Å": -1.56, "nearest_neighbours_Å": {"Al": [1.77, 1.89], "Ru": [1.98, 1.98]}, "bader_charge_e": -1.42, "largest_move_of_a_film_atom_Å": 0.34, "strain_energy_of_the_film_without_its_guests_on_the_structures_mesh_eV": 1.75, "wavenumbers_cm-1": "617 666", "it_and_its_neighbours_Å": "O 0.00 0.00 -1.56; Al -0.68 -0.69 -3.04; Al -0.55 -0.55 0.17; Ru -0.78 1.75 -1.09; Ru 1.76 -0.78 -1.09"}, "minima_on_its_two_sides_in_rev-vdW-DF2": {"outer": {"is": "shallow", "depth_Å": 1.63, "eV_against_the_top_on_the_structures_mesh": -0.93}, "inner": {"is": "deep", "depth_Å": 2.41, "eV_against_the_top_on_the_structures_mesh": -1.81}}}}, "run_times": ["rev-vdW-DF2 single points on a crystal at several volumes in VASP (2 atoms): 379 s on 16 vCPUs (AMD EPYC).", "RPBE single points on a crystal at several volumes in VASP (2 atoms): 29 s on 16 vCPUs (AMD EPYC).", "BEEF-vdW single points on a crystal at several volumes in VASP (2 atoms): 378 s on 16 vCPUs (AMD EPYC).", "r²SCAN+rVV10 single points on a crystal at several volumes in VASP (2 atoms): 96 s on 16 vCPUs (AMD EPYC).", "a search with the learned potential PET-MAD, 6 runs (72 to 73 atoms): 14 to 862 s each on 16 vCPUs (AMD EPYC, Intel Xeon).", "rev-vdW-DF2 relaxation of a slab in VASP, with the learned potential PET-MAD choosing the steps, 8 runs (72 to 73 atoms): 777 to 1,619 s each on 16 vCPUs (AMD EPYC, Intel Xeon).", "rev-vdW-DF2 single point on a slab in VASP, with Bader's charges by critic2, 7 runs (72 to 73 atoms): 734 to 901 s each on 16 vCPUs (AMD EPYC).", "RPBE, BEEF-vdW and r²SCAN+rVV10 single points on a slab in VASP, 6 runs (72 to 73 atoms): 2,376 to 5,218 s each on 16 vCPUs (AMD EPYC, Intel Xeon).", "rev-vdW-DF2 test for spin in VASP (72 atoms): 2,073 s on 16 vCPUs (AMD EPYC).", "rev-vdW-DF2 test for spin, force constants of a guest, and single point without it in VASP, 5 runs (73 atoms): 2,359 to 5,162 s each on 16 vCPUs (AMD EPYC, Intel Xeon).", "rev-vdW-DF2 search for a saddle in VASP, with the learned potential PET-MAD choosing the steps, 2 runs (73 atoms): 1,664 to 2,009 s each on 16 vCPUs (AMD EPYC, Intel Xeon).", "rev-vdW-DF2 relaxations from a saddle's two sides in VASP, with the learned potential PET-MAD choosing the steps, 2 runs (73 atoms): 2,727 to 5,611 s each on 16 vCPUs (AMD EPYC, Intel Xeon).", "rev-vdW-DF2 relaxation of a molecule, and its single points in four functionals, in VASP, 2 runs (2 to 3 atoms): 132 to 209 s each on 16 vCPUs (AMD EPYC)."]}